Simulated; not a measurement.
{"formula": "SrCa12Mg6", "space_group": "R-3", "property": "electric field gradients and quadrupole couplings", "method": {"name": "r²SCAN", "program": "dft", "known_error": "In our tests on 74 crystals, 83 quadrupole couplings of various elements lay typically 10% from the measured ones, and within 25% four times in five, though small ones can be far off."}, "notes": ["The gradients are for atoms at rest. Vzz is the tensor's principal value of largest size. A coupling is the size of eQVzz/h, for the isotope's tabulated quadrupole moment Q (Stone, IAEA, INDC(NDS)-0833, 2021). A site's number counts its element's sites in the structure's order."], "caution": "Some of these results are doubtful; see the notes after them.", "structure": {"cell": {"a": 12.207, "c": 16.17}, "sites": [["Sr", "3a", 0, 0, 0], ["Ca", "18f", 0.0272, 0.1928, 0.8113], ["Ca", "18f", 0.0515, 0.8377, 0.413], ["Mg", "18f", 0.0258, 0.4341, 0.6992]], "relaxed_in": "r²SCAN", "starting_structure": "a calculated one from the Alexandria database"}, "values": {"sites": {"Sr": {"Vzz_1e21_V_per_m2": 2.75, "asymmetry": 0.0, "isotope": "87Sr", "quadrupole_coupling_size_MHz": 20.3, "highest_NQR_line_MHz": 3.38}, "Ca1": {"Vzz_1e21_V_per_m2": 1.49, "asymmetry": 0.2, "isotope": "43Ca", "quadrupole_coupling_size_MHz": 1.47, "highest_NQR_line_MHz": 0.314}, "Ca2": {"Vzz_1e21_V_per_m2": 1.1, "asymmetry": 0.8, "isotope": "43Ca", "quadrupole_coupling_size_MHz": 1.09, "highest_NQR_line_MHz": 0.217}, "Mg": {"Vzz_1e21_V_per_m2": 0.42, "asymmetry": 0.55, "Vzz_axis": "at 67° to its shortest bond (to Ca)", "isotope": "25Mg", "quadrupole_coupling_size_MHz": 2.01, "highest_NQR_line_MHz": 0.573}}}, "ground_state": {"method": "r²SCAN", "program": "dft", "energy_above_hull_meV_per_atom": 86, "magnetic_order": "none"}, "notes_on_the_results": {"notes": ["At Sr, Ca1 and Ca2, a coarser mesh of k-points may change the gradient by up to a quarter, or by 0.04 × 10²¹ V/m² where it is small.", "The remaining notes are on the crystal's structure and ground state.", "No moments are counted, by the atomic spheres and the net moment, but the run that gives the ground state's energy is spin-polarised, which the real crystal may not be. Its spin density's absolute value adds up to 0.06 μB per atom. Other results here may be for a state without spin."]}, "run_times": {"this_property": ["r²SCAN single point with electric field gradients, 2 runs (19 atoms): 10 s (128 k-points) and 22 s (7×7×7 k-mesh) on 16 vCPUs (AMD EPYC)."]}}